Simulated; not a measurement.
{"series": "Permittivity and gap: anatase TiO₂ with n times 2 B for Ti and 1 O vacancy, in the lowest arrangement found, stress-free", "what_changes": "the share", "about": "These values are gathered from the members' own records, and the series may have further members that aren't given here. A pair of members is compared in the methods that have both. The methods disagree on it if two put it in opposite orders, each by more than any stated margin, and it's otherwise too close to tell if one is within that margin. Signs are counted likewise. A percentage is null where the mean size is within the margin. Agreement between methods doesn't show that they're right.", "quantities": [{"quantity": "1000 over the mean static permittivity", "methods_and_checks": [{"for": ["n = 0"], "about": "DFT in VASP at 0 K, in small ordered cells, from structures that the learned potential PET-MAD proposed. Each functional has its own relaxations. A ferroelectric cell's permittivity is that of one frozen domain. So a dopant or strain that makes it more polar can lower it here, and yet raise it at room temperature, by bringing the Curie point nearer. No such permittivity has a check against measurements. Of the checks against measurements that bear on such cells, r²SCAN+rVV10 passed 1 and missed 2, as the members' records say."}, {"for": ["n = 1 in 16 formula units, Ti₁₄B₂O₃₁", "n = 1 in 12 formula units, Ti₁₀B₂O₂₃", "n = 1 in 8 formula units, Ti₆B₂O₁₅"], "about": "DFT in VASP at 0 K, in small ordered cells, from structures that the learned potential PET-MAD proposed. Each functional has its own relaxations. A ferroelectric cell's permittivity is that of one frozen domain. So a dopant or strain that makes it more polar can lower it here, and yet raise it at room temperature, by bringing the Curie point nearer. No such permittivity has a check against measurements. Of the checks against measurements that bear on such cells, r²SCAN+rVV10 passed 1 and missed 3, as the members' records say. It missed the check of changes with doping and alloying. A doped cell is one arrangement in one shape of cell, either of which can decide the sign of a change."}], "members": [{"member": "n = 0", "r²SCAN+rVV10": 21.0, "PBEsol": 19.3, "LDA": 22.4}, {"member": "n = 1 in 16 formula units, Ti₁₄B₂O₃₁", "r²SCAN+rVV10": 30.8, "PBEsol": 28.7, "LDA": 32.6}, {"member": "n = 1 in 12 formula units, Ti₁₀B₂O₂₃", "note": "Its own record lists a doubt.", "r²SCAN+rVV10": 33.6, "PBEsol": 31.5, "LDA": 35.6}, {"member": "n = 1 in 8 formula units, Ti₆B₂O₁₅", "note": "As the cell repeats, its added B atoms form endless sheets of sites under 4 Å apart. By formal charges, its ions' shifts give a polarisation in µC/cm² of 30.8 in r²SCAN+rVV10, 32.1 in PBEsol and 31.5 in the LDA. Its own record lists a doubt.", "r²SCAN+rVV10": 35.8, "PBEsol": 31.7, "LDA": 39.0}], "agreement": {"margin": 0.5, "all methods": {"on_each_member's_sign": {"agree": 4, "disagree": 0}, "on_each_pair's_order": {"agree": 5, "disagree": 0, "too_close_to_tell": 1}}, "PBEsol against r²SCAN+rVV10": {"on_each_member's_sign": {"agree": 4, "disagree": 0}, "on_each_pair's_order": {"agree": 5, "disagree": 0, "too_close_to_tell": 1}, "mean_difference": -2.5, "mean_absolute_difference_as_percent_of_the_mean_size": 8.3, "mean_absolute_difference_in_changes_between_members_as_percent_of_their_mean_size": 15.3}, "LDA against r²SCAN+rVV10": {"on_each_member's_sign": {"agree": 4, "disagree": 0}, "on_each_pair's_order": {"agree": 6, "disagree": 0}, "mean_difference": 2.1, "mean_absolute_difference_as_percent_of_the_mean_size": 6.9, "mean_absolute_difference_in_changes_between_members_as_percent_of_their_mean_size": 11.9}}}, {"quantity": "the permittivity between fields of ±1 MV/cm along the most polarisable axis", "methods_and_checks": [{"for": ["n = 0"], "about": "DFT in VASP at 0 K, in small ordered cells, from structures that the learned potential PET-MAD proposed. Each functional has its own relaxations. Of the checks against measurements that bear on such cells, r²SCAN+rVV10 passed none and missed 1, as the members' records say."}, {"for": ["n = 1 in 16 formula units, Ti₁₄B₂O₃₁", "n = 1 in 12 formula units, Ti₁₀B₂O₂₃", "n = 1 in 8 formula units, Ti₆B₂O₁₅"], "about": "DFT in VASP at 0 K, in small ordered cells, from structures that the learned potential PET-MAD proposed. Each functional has its own relaxations. Of the checks against measurements that bear on such cells, r²SCAN+rVV10 passed none and missed 1, as the members' records say. A doped cell is one arrangement in one shape of cell, either of which can decide the sign of a change."}], "members": [{"member": "n = 0", "r²SCAN+rVV10": 57.3, "PBEsol": 62.6, "LDA": 53.1}, {"member": "n = 1 in 16 formula units, Ti₁₄B₂O₃₁", "r²SCAN+rVV10": 38.7, "PBEsol": 41.3, "LDA": 36.0}, {"member": "n = 1 in 12 formula units, Ti₁₀B₂O₂₃", "note": "Its own record lists a doubt.", "r²SCAN+rVV10": 34.6, "PBEsol": 36.8, "LDA": 32.1}, {"member": "n = 1 in 8 formula units, Ti₆B₂O₁₅", "note": "As the cell repeats, its added B atoms form endless sheets of sites under 4 Å apart. Its own record lists a doubt.", "r²SCAN+rVV10": 37.6, "PBEsol": 42.7, "LDA": 33.2}], "agreement": {"margin": 1.6, "all methods": {"on_each_member's_sign": {"agree": 4, "disagree": 0}, "on_each_pair's_order": {"agree": 4, "disagree": 0, "too_close_to_tell": 2}}, "PBEsol against r²SCAN+rVV10": {"on_each_member's_sign": {"agree": 4, "disagree": 0}, "on_each_pair's_order": {"agree": 5, "disagree": 0, "too_close_to_tell": 1}, "mean_difference": 3.8, "mean_absolute_difference_as_percent_of_the_mean_size": 9.0, "mean_absolute_difference_in_changes_between_members_as_percent_of_their_mean_size": 17.1}, "LDA against r²SCAN+rVV10": {"on_each_member's_sign": {"agree": 4, "disagree": 0}, "on_each_pair's_order": {"agree": 4, "disagree": 0, "too_close_to_tell": 2}, "mean_difference": -3.45, "mean_absolute_difference_as_percent_of_the_mean_size": 8.2, "mean_absolute_difference_in_changes_between_members_as_percent_of_their_mean_size": 10.4}}}, {"quantity": "the gap, in eV", "methods_and_checks": [{"for": ["n = 0"], "about": "DFT in VASP at 0 K, in small ordered cells, from structures that the learned potential PET-MAD proposed. Each functional has its own relaxations, but for the hybrids and any G₀W₀, which are on the r²SCAN+rVV10 structures. Of the checks against measurements that bear on such cells, HSE06 passed 1 and missed none, as the members' records say."}, {"for": ["n = 1 in 16 formula units, Ti₁₄B₂O₃₁", "n = 1 in 12 formula units, Ti₁₀B₂O₂₃", "n = 1 in 8 formula units, Ti₆B₂O₁₅"], "about": "DFT in VASP at 0 K, in small ordered cells, from structures that the learned potential PET-MAD proposed. Each functional has its own relaxations, but for the hybrids and any G₀W₀, which are on the r²SCAN+rVV10 structures. Of the checks against measurements that bear on such cells, HSE06 passed 1 and missed none, as the members' records say. A doped cell is one arrangement in one shape of cell, either of which can decide the sign of a change."}], "members": [{"member": "n = 0", "r²SCAN+rVV10": 2.55, "PBEsol": 2.14, "LDA": 2.11, "HSE06": 3.69, "dielectric-dependent hybrid": 3.5, "G₀W₀": 3.91}, {"member": "n = 1 in 16 formula units, Ti₁₄B₂O₃₁", "r²SCAN+rVV10": 2.65, "PBEsol": 2.26, "LDA": 2.22, "HSE06": 3.83, "dielectric-dependent hybrid": 3.86}, {"member": "n = 1 in 12 formula units, Ti₁₀B₂O₂₃", "note": "Its own record lists a doubt.", "r²SCAN+rVV10": 2.83, "PBEsol": 2.43, "LDA": 2.41, "HSE06": 4.02, "dielectric-dependent hybrid": 4.1}, {"member": "n = 1 in 8 formula units, Ti₆B₂O₁₅", "note": "As the cell repeats, its added B atoms form endless sheets of sites under 4 Å apart. Its own record lists a doubt.", "r²SCAN+rVV10": 2.6, "PBEsol": 2.17, "LDA": 2.16, "HSE06": 3.72, "dielectric-dependent hybrid": 3.92}], "agreement": {"margin": 0.02, "all methods": {"on_each_member's_sign": {"agree": 4, "disagree": 0}, "on_each_pair's_order": {"agree": 5, "disagree": 1}}, "PBEsol against r²SCAN+rVV10": {"on_each_member's_sign": {"agree": 4, "disagree": 0}, "on_each_pair's_order": {"agree": 6, "disagree": 0}, "mean_difference": -0.407, "mean_absolute_difference_as_percent_of_the_mean_size": 15.3, "mean_absolute_difference_in_changes_between_members_as_percent_of_their_mean_size": 14.6}, "LDA against r²SCAN+rVV10": {"on_each_member's_sign": {"agree": 4, "disagree": 0}, "on_each_pair's_order": {"agree": 6, "disagree": 0}, "mean_difference": -0.432, "mean_absolute_difference_as_percent_of_the_mean_size": 16.3, "mean_absolute_difference_in_changes_between_members_as_percent_of_their_mean_size": 7.9}, "HSE06 against r²SCAN+rVV10": {"on_each_member's_sign": {"agree": 4, "disagree": 0}, "on_each_pair's_order": {"agree": 6, "disagree": 0}, "mean_difference": 1.16, "mean_absolute_difference_as_percent_of_the_mean_size": 43.6, "mean_absolute_difference_in_changes_between_members_as_percent_of_their_mean_size": 28.1}, "dielectric-dependent hybrid against r²SCAN+rVV10": {"on_each_member's_sign": {"agree": 4, "disagree": 0}, "on_each_pair's_order": {"agree": 5, "disagree": 1}, "mean_difference": 1.19, "mean_absolute_difference_as_percent_of_the_mean_size": 44.7, "mean_absolute_difference_in_changes_between_members_as_percent_of_their_mean_size": 131.5}}}]}